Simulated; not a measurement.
{"fragment": "SiH2I", "formula": "SiH2I", "covered_by": "F*, 21 in the cell, or 15.4 a nm²", "face": "C54-TiSi₂(111)", "about": "Part of a network of reactions for the thermal atomic layer deposition of TiSi2 on itself. The slab was cut from the crystal at rev-vdW-DF2's lattice (a = 4.805, b = 8.267, c = 8.541 Å), and is 6.9 Å thick, with its lowest 42% of atoms held and Si outermost. In rev-vdW-DF2 it had the lowest surface energy of 26 endings of 9 low-index faces that aren't polar, each in its smallest cell, at chemical potentials midway between those of the film's equilibria with its two neighbouring solids. In rev-vdW-DF2's tests of this slab with Cl, CO and an adatom, a finer k-mesh than the energies' moved an energy of adsorption by up to 0.01 eV (1.1%), a wider cell (where the site was the same) by 0.006 eV (0.5%), and more held layers by 0.04 eV (3.5%), where the percentages are of those energies' mean size. The film is taken to be this form of the crystal, though it may grow in another, or be amorphous.", "method": "Plane-wave PAW DFT in our DFT code. rev-vdW-DF2 made the structures and vibrations, from starts that learned potentials proposed, and r²SCAN+rVV10, optB88-vdW and RPBE are single points on those structures. optB88-vdW is close kin to rev-vdW-DF2, so their agreement shows little. RPBE has no dispersion, so it binds large fragments too weakly, to the slab and to each other. A star marks what is adsorbed. Energies are electronic, with no zero-point energy unless they say so. PET-MAD ran with D3 dispersion. The slab is Ti24Si48, with its lowest 30 atoms held, in a cell of 1.36 nm² by 25 Å, with a dipole correction. Its k-mesh is 2×2 shifted for structures and 3×3 for energies, which are extrapolated from a Gaussian smearing of 0.2 eV. Each energy had a search for lower electronic states. rev-vdW-DF2's also tested for a magnet, and the other methods have spin only where it found one. In a bond or a structure the slab's atoms are marked (s) and the layer's (l), and z is from the slab's highest atom under the layer alone. Atoms count as bonded within 1.22 times the sum of their covalent radii plus 0.1 Å, and hollows of different stacking aren't told apart. Wavenumbers are with the slab held still, so by the reduced mass the stretch of a bond to one of its atoms is too low, by up to about half where that atom is much the lighter. The layer is held still too, so the stretch of a heavy atom's bond to one of its light atoms can be several times too low. The layer's copies are spectators, and whatever the equation names is added to them. Every structure has that same count, which stay whole on the slab but are arranged anew, and its energy is taken against the layer alone, as its own search arranged it, which needn't be the lowest way. What is added can squeeze the spectators into the rest of a small cell, which can cost more than on a wide face at this coverage. Only a metal atom that is added, bare or in a complex, may bond to spectators, and not if one of its ligands is their like. Any other bond to one counts as another species, and so as another step. Whether such a layer would form, or last at a process's temperature, isn't tested here.", "the_layer_alone_in_rev-vdW-DF2": {"copies_by_their_bonds": {"F to 1 Si and 1 Ti": 11, "F to 1 Si": 9, "F to 2 Ti": 1}, "it_rebuilds_the_face": "It moves atoms of the slab by up to about 1.7 Å."}, "known_errors": ["Against 9 binding energies of H, O and small molecules on Ru, Rh and Ir, derived from measurements, the mean absolute error was 0.33 eV (29% of the mean size) in rev-vdW-DF2, 0.49 (43%) in r²SCAN+rVV10, 0.33 (29%) in optB88-vdW and 0.29 (25%) in RPBE. In rev-vdW-DF2, all of them were too strong. RPBE's error is mostly that of NH₃ and two alkanes, which it binds too weakly or not at all. In rev-vdW-DF2, 7 differences between them of over 0.2 eV (0.61 on average) were 25% off, and 100% had the right sign. So rev-vdW-DF2 missed our pass mark (0.2 eV and 25%, with differences under 50% off and 85% right in sign). Trends between faces are barely tested. No measured case had a halogen, a precursor or a large ligand, or was on Mo or a compound.", "That check is of clean faces. Among spectators only two values were checked, water's binding among O on Ru and CO's barrier to burning among O on Rh (with 0.44 of a layer, against the measured 0.5), and the mean absolute error was 0.18 eV (20% of the mean size) in rev-vdW-DF2, 0.33 (37%) in r²SCAN+rVV10, 0.18 (21%) in optB88-vdW and 0.27 (30%) in RPBE. These are too few for a pass.", "A lower arrangement may exist. A fragment that is no step's reactant has seldom had such a start.", "Of 161 random states and tops on covered faces, a search twice as long from another seed found one lower by over 0.1 eV for 29 (18%), by 1.12 eV at most, and only a higher one for 25. It found one for 1 of the 2 that had none.", "In 14 random cases with no spin in the narrower cells, VASP's r²SCAN+rVV10 gave the saddles' heights over their two ends within 0.008 eV of this program's on average (1.0% of their mean size), and 0.04 eV at worst."], "search": "The learned potential PET-MAD relaxed 124 starts, and then 64 changes to the lowest. Some were set aside, as one of the slab's atoms left its site (18 starts); a spectator rose out of contact with the slab (13 starts); it broke up (7 starts); it bonded to a spectator (6 starts). Another learned potential relaxed the lowest again. DFT relaxed 3 of the proposed structures.", "reaction": "SiH4(g) + HI(g) → SiH2I* + 1.5 H2(g)", "its_energy_eV": {"covered": {"rev-vdW-DF2": -0.59, "r²SCAN+rVV10": -0.62, "optB88-vdW": -0.81, "RPBE": 0.35, "range": "1.16 eV, 196% of their mean size (0.22 eV without RPBE)", "signs": "differ, but only by RPBE's"}, "clean": {"rev-vdW-DF2": -1.49, "r²SCAN+rVV10": -1.47, "optB88-vdW": -1.46, "RPBE": -0.79}}, "rise_from_the_clean_face_eV": {"rev-vdW-DF2": 0.89, "r²SCAN+rVV10": 0.85, "optB88-vdW": 0.65, "RPBE": 1.14, "range": "0.49 eV, 56% of their mean size (0.24 eV without RPBE)", "signs": "agree"}, "in_rev-vdW-DF2": {"bonded": "Si to 1 Si", "bonded_on_the_clean_face": "Si to 1 Si and 1 Ti; I to 1 Si", "bonds_to_the_slab_Å": {"Si1–Si(s)": [2.44]}, "own_bonds_Å": {"Si1–H2": 1.49, "Si1–H3": 1.48, "Si1–I4": 2.44}, "bader_charge_e": 0.3, "bader_charges_e": {"Si1": 1.96, "H2": -0.62, "H3": -0.59, "I4": -0.45}, "work_function_eV": {"the_layer_alone": 6.49, "with_it": 6.19}, "wavenumbers_cm-1": "28 39 67 169 252 365 547 627 736 936 2157 2238", "to_the_nearest_spectators_Å": ["H3–F(l) 2.47", "Si1–F(l) 2.79", "Si1–F(l) 2.90"], "structure_Å": "Si1 0.00 0.00 1.23; H2 -1.24 0.62 1.78; H3 -0.21 -1.46 1.08; I4 1.85 0.40 2.78; Si(s) 0.37 1.08 -0.93; F(l) 0.05 -3.41 -0.42; F(l) -0.02 2.79 1.15; F(l) 1.81 -1.60 -0.36"}, "doubts": ["Some of these results are doubtful; see the notes after them."], "notes_on_the_results": {"doubts": ["SiH2I*, with the layer, moves an atom of the slab by about 1.75 Å, so it doesn't simply lie on the face as that was cut.", "In rev-vdW-DF2 1 of 3 starts of SiH2I* didn't stay as they were. The lowest of those moved an atom of the surface by 2.7 Å, 0.09 eV below the given state, which may be short-lived."]}, "run_times": ["a search for a fragment's layers with the learned potential PET-MAD (102 atoms): 4,499 s on 16 vCPUs (AMD EPYC).", "anneals by molecular dynamics, and relaxations with a learned potential, and not DFT (93 atoms): 82 s on one shared H100.", "relaxations with a learned potential, and not DFT, 2 runs (93 to 97 atoms): 1 to 4 s each on one shared H100.", "rev-vdW-DF2 relaxation of a slab in our DFT code, 8 runs (93 to 97 atoms): 66 to 630 s each on 16 vCPUs (AMD EPYC, Intel Xeon).", "rev-vdW-DF2 single point on a slab in our DFT code, with a search for lower electronic states, 6 runs (93 to 97 atoms): 52 to 324 s each on 16 vCPUs (AMD EPYC, Intel Xeon).", "a search for a fragment's poses with the learned potential PET-MAD (76 atoms): 209 s on 16 vCPUs (AMD EPYC).", "a search for a fragment's poses among spectators with the learned potential PET-MAD (97 atoms): 1,218 s on 16 vCPUs (AMD EPYC).", "r²SCAN+rVV10 single point on a slab in our DFT code, with a search for lower electronic states, 3 runs (93 to 97 atoms): 132 to 376 s each on 16 vCPUs (AMD EPYC, Intel Xeon).", "optB88-vdW single point on a slab in our DFT code, with a search for lower electronic states, 3 runs (93 to 97 atoms): 46 to 54 s each on 16 vCPUs (AMD EPYC, Intel Xeon).", "RPBE single point on a slab in our DFT code, with a search for lower electronic states, 3 runs (93 to 97 atoms): 30 to 82 s each on 16 vCPUs (AMD EPYC, Intel Xeon).", "rev-vdW-DF2 force constants of an adsorbate by finite differences in our DFT code (97 atoms): 386 s on 16 vCPUs (AMD EPYC)."]}